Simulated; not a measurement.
{"formula": "Zn2Ti3O8", "space_group": "P4_332", "property": "point defect", "of": {"defect": "interstitial Zn"}, "method": {"name": "r²SCAN supercell at one k-point, searched from several starting structures in PBEsol, relaxed in VASP, given its energies by single points in our DFT code, corrected for its size, and set against HSE06's band edges", "program": "VASP 6.6.1 for the supercells' structures, with our DFT code for their energies, our DFT code for the band edges and the permittivity, and pydefect 0.10.1 for the correction", "known_error": "This sort of defect wasn't checked systematically, but donors' levels deeper than 0.1 eV were 0.4 eV from measured ones on average, and anion vacancies' 0.6 eV; formation energies were 0.5 eV off for Schottky and Frenkel pairs, nearly all in halides, and a like calculation of neutral oxygen vacancies was 0.8 eV off. All those tests but the oxygen vacancies' had VASP's energies for the supercells, and not our DFT code's. The cells weren't relaxed again in our DFT code, which would usually change the energies only slightly. A capture's relaxation and emission peak are more sensitive to that."}, "notes": ["Charges from +2 to 0 were calculated, in a supercell of 104 atoms whose images lie 11.8 Å apart. There, at one mean-value k-point, away from Γ, VASP relaxed six defect structures with PBEsol, and then, with r²SCAN, the best at each charge that the defect held. A relaxation stops, often at its first step in the second functional, once it is predicted to gain under 4 meV more in the first or 8 meV in the second, and that gain is counted. One that runs out of steps may have up to 50 meV left. The size correction (after Kumagai and Oba) uses a static permittivity of 23.", "Only its likeliest places were calculated, so a lower one may have been missed. Only the nearest neighbours are listed, so longer bonds may be left out. In such a compound of Ti, HSE06's gap may be too wide as well as too narrow, and the levels' depths err with it. The edges' error also passes into the formation energies of charged states, and of those with a shallow or localised carrier.", "The remaining notes are on the crystal's structure and ground state.", "In a wide-gap oxide of Ti, V, Nb, Ta, Mo or W, the gap in r²SCAN is typically 0 to 15% below the measured edge of absorption, by our tests."], "caution": "Some of these results are doubtful; see the notes after them.", "structure": {"cell": {"a": 8.375}, "sites": [["Zn", "8c", 0.2565, 0.2565, 0.2565], ["Ti", "12d", 0.125, 0.3628, 0.8872], ["O", "8c", 0.3916, 0.3916, 0.3916], ["O", "24e", 0.1071, 0.1397, 0.3911]], "relaxed_in": "r²SCAN", "starting_structure": "a calculated one from the Open Quantum Materials Database"}, "values": {"host_band_gap_eV": 4.42, "stable_charges": [2, 1, 0], "further_charges_may_be_stable": true, "transition_levels": [{"charges": "+2/+1", "above_valence_band_eV": 3.73, "below_conduction_band_eV": 0.68, "kind": "electron localised at the defect"}, {"charges": "+1/0", "above_valence_band_eV": null, "below_conduction_band_eV": null}], "formation_energy_with_fermi_level_at_valence_band_top_eV": {"+2": -6.83, "+1": -3.1, "0": null}, "formation_energy_with_fermi_level_in_mid_gap_eV": -2.42, "growth_for_these_energies": {"favours_the_defect": "most", "chemical_potentials_from_elements_at_0_K_eV": {"Zn": 0.0}, "in_equilibrium_with": ["elemental Zn"]}, "opposite_growth": {"chemical_potentials_from_elements_at_0_K_eV": {"Zn": -2.27}, "in_equilibrium_with": ["O₂ gas at 1000 K and 1 bar", "solid TiO₂ from the Materials Project"], "adds_to_formation_energy_eV": 2.27}, "unpaired_electrons": {"+2": 0, "+1": 1}, "capture_of_a_carrier": {"charge_before": 1, "captures": "hole", "zero_phonon_line_eV": 3.73, "relaxation_energy_eV": 0.72, "mean_phonon_energy_meV": 74, "huang_rhys_factor": 9.7, "classical_barrier_to_nonradiative_capture_eV": 3.15, "emission_peak_if_radiative_eV": 3.01, "emission_width_at_300_K_eV": 0.58}}, "ground_state": {"method": "r²SCAN", "program": "our DFT code", "energy_above_hull_meV_per_atom": 0, "magnetic_order": "none"}, "notes_on_the_results": {"notes": ["Aligned by the mean electrostatic potential, HSE06's valence-band top lies 0.75 eV below r²SCAN's, and its conduction-band bottom 0.56 eV above r²SCAN's, whose gap is 3.11 eV with the supercell's settings. Unless it is said below, a deep level stays put while those edges move, so its depth changes by that edge's shift.", "The formation energies and levels are from single points in our DFT code with r²SCAN, at the same k-point, on the structures that VASP relaxed: the perfect cell's and the defect's at a charge of +2, and also as the trapped electron distorts it. The elements' energies are our DFT code's too, as the chemical potentials are. The structures, the spins, the orbitals that decide which states count, the band masses and the relaxation that follows a capture are VASP's. So are r²SCAN's own gap and band edges above, and the energy by which the perfect crystal traps a carrier, which therefore compares only roughly with the energies here.", "At the level (+2/+1) the electron is localised on a pair of Ti that were 2.95 Å apart. Its energy is taken from the orbital that it fills, in the distorted cell with that orbital empty, since r²SCAN would spread it out, and moves with the conduction-band bottom from r²SCAN to HSE06. The level (+1/0) isn't given: a further electron may well be held like the one before it, but this method can't show how deeply. It isn't known whether the defect can turn negative.", "At a charge of +2, it has 6 O at 2.10 Å. At a charge of +1 the defect has the localised electron. It is shared by two Ti, which close from 2.95 to 2.81 Å and hold 46% and 34% of its orbital.", "At a charge of +1 the defect can capture a hole from the valence-band top, which frees 3.73 eV. The atoms then move, by 1.4 amu^½ Å in mass-weighted distance, and give 0.72 eV to phonons, so the emission peaks at 3.01 eV. Of that relaxation, 0.29 eV is the correction for the cell's size, mostly for the ions' polarisation beyond it. The motion and its forces are only those within the cell. By the forces that set off that motion, the phonons' mean energy is 74 meV, and so the Huang–Rhys factor is 9.7. That makes the band 0.54 eV wide at half its height in the cold, and 0.58 eV at 300 K. The two states' parabolas cross 3.2 eV up, which is the classical barrier to capture without light. Any error in HSE06's gap passes into these energies. Stiff modes rule the phonons' mean energy, so the Huang–Rhys factor is a lower bound. The hole is taken from its band's edge, though by this method it first traps itself in this crystal, by 0.45 eV, which would lower the zero-phonon line by as much. In our tests in GaN, this method's emission peaks were 0.15 to 0.9 eV too low.", "These numbers aren't settled, and are only for information. With the Fermi level at the valence-band top, the formation energy came out at 1.29 eV or less at a charge of 0. A bound isn't a run's energy, but that of the next charge with a weakly bound carrier added.", "O₂ is taken as no richer than at 1000 K and 1 bar, and all else is at 0 K. With the Fermi level less than 3.42 eV above the valence-band top its energy is below zero, so it would form until it had pushed the Fermi level back.", "The remaining notes are on the crystal's structure and ground state.", "Learned potentials relaxed some other structures of this formula and put them higher, and DFT didn't calculate them, so one may still be lower."]}, "run_times": {"this_property": ["Our DFT code, r²SCAN single point, 4 runs: from 46 s (52 atoms, 3×3×3 k-mesh) to 2.5 min (104 atoms, 1 k-point) on 4 vCPUs (Intel Xeon), summing to 7.8 min.", "Our DFT code, HSE06 single point with band energies (52 atoms, 3×3×3 k-mesh, bands at 1 k-point): 3.3 min on 32 vCPUs (AMD EPYC).", "Our DFT code, r²SCAN single point with band energies (52 atoms, 32 k-points, bands at 4 k-points): 13 s on 16 vCPUs (AMD EPYC).", "Our DFT code, r²SCAN single point with band energies (52 atoms, 32 k-points, bands at 12 k-points): 43 s on 4 vCPUs (Intel Xeon).", "Our DFT code, r²SCAN DFPT Γ-point phonons, permittivity and Born charges with their ground state (52 atoms, 3×3×3 k-mesh, further k-points of its own for the field's response): 6.8 min on 4 vCPUs (AMD EPYC 9R45).", "pydefect, finite-size charge corrections, 9 runs: 2 to 4 s each on 4 vCPUs (AMD EPYC), summing to 28 s.", "Its runs, timed or not, include those on the perfect crystal, and any on an element, but not those behind its hull of competing phases."]}}